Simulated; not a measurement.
{"formula": "Sr2CoRhO6", "space_group": "C2/m", "property": "band gap", "method": {"name": "HSE06, without phonons or spin–orbit coupling", "program": "dft", "known_error": "In our tests HSE06 and r²SCAN disagreed on which magnets are half-metals, as on Co₂MnSi and Co₂FeSi, and we have no test of one spin's gap against measurement."}, "notes": ["HSE06 exaggerates a metal's splitting of the spins, and can make a half-metal of one that really has no such gap, or no moments.", "The calculation keeps the crystal's symmetry, so it could miss a gap that needs orbitals or charges to order, or atoms to pair.", "Spin–orbit coupling, which is left out, can open a gap in a partly filled 4d or 5d shell.", "An atomic sphere holds only a third to three quarters of a 4d or 5d ion's spin.", "The remaining notes are on the crystal's structure and ground state.", "r²SCAN+U can choose the wrong magnetic order, or give one to a crystal that really has none."], "caution": "The crystal's structure or ground state is in some doubt; see the notes after the results.", "values": {"band_gap_eV": 0.0, "gap_of_one_spin_eV": 3.26, "sizes_of_the_largest_moments_within_atomic_spheres_μB": {"Co": 3.01, "Rh": 1.06, "O": 0.25}}, "structure": {"cell": {"a": 7.637, "b": 7.976, "c": 5.455, "beta": 134.11}, "sites": [["Sr", "4g", 0, 0.249, 0], ["Co", "2c", 0, 0, 0.5], ["Rh", "2d", 0, 0.5, 0.5], ["O", "4h", 0, 0.256, 0.5], ["O", "4i", 0.2112, 0, 0.4324], ["O", "4i", 0.2894, 0, 0.0105]], "relaxed_in": "r²SCAN+U (U = 2.3 eV on Co)", "starting_structure": "a calculated one from the Alexandria database"}, "ground_state": {"method": "r²SCAN+U", "program": "dft", "energy_above_hull_meV_per_atom": 0, "band_gap_eV": 0.0, "magnetic_order": "ferromagnetic", "kind_of_order_is_decided_in_this_method": false}, "notes_on_the_results": {"notes": ["It is a half-metal in HSE06: the majority spin has a gap of 3.26 eV, with the Fermi level about 0.8 eV above the gap's lower edge.", "In r²SCAN+U it is a half-metal too.", "The remaining notes are on the crystal's structure and ground state.", "The crystal's relaxation began in space group P-1 with 10 atoms in the primitive cell, and ended within 0.03 Å of the higher symmetry of space group C2/m.", "One structure of this formula that might lie lower, Sr₂CoRhO₆ (from our own calculations, space group P-1, with 40 atoms in its primitive cell), went uncalculated, so the energy above the hull may be too low.", "The crystal comes out as a metal with its U, which suits insulators: a U favours moments, and an order of charges or orbitals that would open a gap can be missed.", "The ground state leaves out spin–orbit coupling, which is strong on Rh, and can change or remove the moments, and with them the order and any gap."]}, "run_times": {"this_property": ["HSE06 single point with band energies, 2 runs (10 atoms, 5×5×5 k-mesh, bands at 16 k-points, spin-polarised): 14 to 18 min each on 16 vCPUs (AMD EPYC).", "PBEsol+U single point, 5 runs (10 atoms, 3×3×3 k-mesh, spin-polarised): 11 to 13 s each on 4 vCPUs (AMD EPYC), summing to 60 s.", "PBEsol+U search for the lowest filling of the orbitals (10 atoms, 3×3×3 k-mesh, spin-polarised, light settings): 1.7 min on 4 vCPUs (AMD EPYC).", "Together these used 8.9 vCPU-hours."]}}